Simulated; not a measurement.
{"step": "SiH3N(CH3)2* → SiH2N(CH3)2* + H*", "covered_by": "(CH3)3CN*, 4 in the cell, or 2.4 a nm²", "face": "tetragonal MoSi₂(112)", "about": "Part of a network of reactions for the thermal atomic layer deposition of MoSi2 on itself. The slab was cut from the crystal at rev-vdW-DF2's lattice (a = 3.215, c = 7.867 Å), and is 8.3 Å thick, with its lowest 57% of atoms held and Si outermost. In rev-vdW-DF2 it had the lowest surface energy of 19 endings of 9 low-index faces that aren't polar, each in its smallest cell, at chemical potentials midway between those of the film's equilibria with its two neighbouring solids. In rev-vdW-DF2's tests of this slab with Cl, CO and an adatom, a finer k-mesh than the energies' moved an energy of adsorption by up to 0.02 eV (1.8%), a wider cell (where the site was the same) by 0.03 eV (2.3%), and more held layers by 0.09 eV (7.4%), where the percentages are of those energies' mean size. Its outer atoms shift off their symmetric places, in patterns that lie within 0.02 eV a cell of one another. The film is taken to be this form of the crystal, though it may grow in another, or be amorphous.", "method": "Plane-wave PAW DFT in our DFT code. rev-vdW-DF2 made the structures and vibrations, from starts that learned potentials proposed, and r²SCAN+rVV10, optB88-vdW and RPBE are single points on those structures. optB88-vdW is close kin to rev-vdW-DF2, so their agreement shows little. RPBE has no dispersion, so it binds large fragments too weakly, to the slab and to each other. A star marks what is adsorbed. Energies are electronic, with no zero-point energy unless they say so. PET-MAD ran with D3 dispersion. The slab is Mo32Si80, with its lowest 64 atoms held, in a cell of 1.65 nm² by 30 Å, with a dipole correction. Its k-mesh is 2×2 shifted for structures and 2×2 shifted for energies, which are extrapolated from a Gaussian smearing of 0.2 eV. Each energy had a search for lower electronic states. rev-vdW-DF2's also tested for a magnet, and the other methods have spin only where it found one. In a bond or a structure the slab's atoms are marked (s) and the layer's (l), and z is from the slab's highest atom under the layer alone. Atoms count as bonded within 1.22 times the sum of their covalent radii plus 0.1 Å, and hollows of different stacking aren't told apart. Wavenumbers are with the slab held still, so by the reduced mass the stretch of a bond to one of its atoms is too low, by up to about half where that atom is much the lighter. The layer is held still too, so the stretch of a heavy atom's bond to one of its light atoms can be several times too low. The layer's copies are spectators, and whatever the equation names is added to them. Every structure has that same count, which stay whole on the slab but are arranged anew, and its energy is taken against the layer alone, as its own search arranged it, which needn't be the lowest way. What is added can squeeze the spectators into the rest of a small cell, which can cost more than on a wide face at this coverage. Only a metal atom that is added, bare or in a complex, may bond to spectators, and not if one of its ligands is their like. Any other bond to one counts as another species, and so as another step. Whether such a layer would form, or last at a process's temperature, isn't tested here. Each reactant and product is at its lowest found, in a cell of its own with the whole layer. But SiH3N(CH3)2* was sought by landing the free molecule, so a lower form may lie behind a barrier. A path may pass through such a form, and the values still count from the given one.", "the_layer_alone_in_rev-vdW-DF2": {"copies_by_their_bonds": {"N to 1 Mo and 2 Si": 4}}, "search": "The learned potential PET-MAD began 18 scans and 40 guesses with the bonds half made, tried tops in 112 further arrangements of the spectators, and refined the lowest. DFT tried 3 of its lowest paths, and a lower one may exist. Moves between sites, of the spectators too, are taken to be faster than the step.", "known_errors": ["Against 15 barriers of small molecules on Ru, Rh, Ir and NiAl, derived from measurements (three are those of functionals that match molecular beams, one of them RPBE), the mean absolute error was 0.41 eV (46% of the mean size) in rev-vdW-DF2, 0.50 (55%) in r²SCAN+rVV10, 0.35 (39%) in optB88-vdW and 0.16 (18%) in RPBE. On average rev-vdW-DF2 put the 7 from the gas 0.56 eV (77%) too low, the 5 splittings on the surface 0.29 eV (31%) too low and the 3 recombinations 0.28 eV (22%) too high. In rev-vdW-DF2, 29 differences between them of over 0.2 eV (0.87 on average) were 58% off, and 86% had the right sign. So rev-vdW-DF2 missed our pass mark (0.2 eV and 25%, with differences under 50% off and 85% right in sign). RPBE met it. Trends between faces are barely tested. No measured case had a halogen, a precursor or a large ligand, or was on Mo or a silicide.", "That check is of clean faces. Among spectators only two values were checked, water's binding among O on Ru and CO's barrier to burning among O on Rh (with 0.44 of a layer, against the measured 0.5), and the mean absolute error was 0.18 eV (20% of the mean size) in rev-vdW-DF2, 0.33 (37%) in r²SCAN+rVV10, 0.18 (21%) in optB88-vdW and 0.27 (30%) in RPBE. These are too few for a pass.", "A lower arrangement may exist. A fragment that is no step's reactant has seldom had such a start.", "Of 161 random states and tops on covered faces, a search twice as long from another seed found one lower by over 0.1 eV for 29 (18%), by 1.12 eV at most, and only a higher one for 25. It found one for 1 of the 2 that had none.", "In 14 random cases with no spin in the narrower cells, VASP's r²SCAN+rVV10 gave the saddles' heights over their two ends within 0.008 eV of this program's on average (1.0% of their mean size), and 0.04 eV at worst."], "outcome": "The top is a saddle that was converged on DFT's forces, with a negative curvature along its mode. DFT relaxations from its two sides gave the structures before and after it. Those could stop at 0.05 eV/Å, so either may be a shelf and no true minimum.", "top_above_the_reactants_eV": {"covered": {"rev-vdW-DF2": 1.21, "r²SCAN+rVV10": 1.23, "optB88-vdW": 1.23, "RPBE": 1.88, "range": "0.67 eV, 48% of their mean size (0.02 eV without RPBE)"}, "clean": {"rev-vdW-DF2": 0.41, "r²SCAN+rVV10": 0.48, "optB88-vdW": 0.47, "RPBE": 0.45}}, "top_above_the_free_molecule_eV": {"covered": {"rev-vdW-DF2": 0.83, "r²SCAN+rVV10": 0.84, "optB88-vdW": 0.71, "RPBE": 2.12, "range": "1.41 eV, 125% of their mean size (0.13 eV without RPBE)", "signs": "agree"}, "clean": {"rev-vdW-DF2": -0.87, "r²SCAN+rVV10": -0.9, "optB88-vdW": -0.84, "RPBE": 0.22}}, "rise_of_the_top_from_the_clean_face_eV": {"rev-vdW-DF2": 1.71, "r²SCAN+rVV10": 1.75, "optB88-vdW": 1.55, "RPBE": 1.9, "range": "0.35 eV, 20% of their mean size (0.20 eV without RPBE)", "signs": "agree"}, "rates": {"about": "By transition-state theory, at kT/h over the highest in free energy of the top and the two sides, with no tunnelling, diffusion or count of equivalent paths. Where two fragments meet, a constant is per site, and is to be multiplied by both coverages. The adsorbate's atoms vibrate harmonically on a rigid slab, with imaginary modes and those under 50 cm⁻¹ raised to that, which understates the entropy of what is loosely bound. They leave out the layer's own vibrations and the entropy of its arrangements. The products apart have no energy here, so no rise to them is counted.", "°C": [200, 300, 400], "forward": {"rev-vdW-DF2_zero_point_change_to_the_top_eV": -0.05, "rev-vdW-DF2_prefactor_over_the_top_at_300_°C_per_s": "4.3e+10", "log10_rate_constant_per_s": {"rev-vdW-DF2": [-1.7, 0.4, 1.9], "r²SCAN+rVV10": [-2.0, 0.2, 1.8], "optB88-vdW": [-1.9, 0.3, 1.8], "RPBE": [-8.9, -5.5, -3.1], "range": [7.2, 5.9, 5.0], "range_without_RPBE": [0.3, 0.2, 0.1]}}, "from_the_gas": {"about": "Of an ideal gas that is trapped at every collision, and then either leaves or takes this step, on 15 sites a nm². It assumes a free way to where the path begins, which may be a ready hole in the layer, so the real chance may be orders of magnitude lower.", "collisions_per_site_and_s_at_10_Pa": [9300.0, 8500.0, 7800.0], "log10_chance_per_collision_if_the_way_in_is_free": {"rev-vdW-DF2": [-14.4, -12.7, -11.5], "r²SCAN+rVV10": [-14.5, -12.8, -11.6], "optB88-vdW": [-13.1, -11.6, -10.6], "RPBE": [-28.1, -24.0, -21.2], "range": [15.0, 12.4, 10.6], "range_without_RPBE": [1.4, 1.2, 1.0]}}}, "in_rev-vdW-DF2": {"apart": {"SiH3N(CH3)2*": "it lies clear of the slab", "H*": "H to 1 Si"}, "along_the_path": {"before": {"eV_against_the_top_on_the_structures_mesh": -1.21, "parting_Si10–H12_Å": 1.5, "bonded": "it lies clear of the slab"}, "top": {"eV_against_the_top_on_the_structures_mesh": 0.0, "parting_Si10–H12_Å": 1.83, "bonded": "Si to 1 Si; H to 1 Si"}, "after": {"eV_against_the_top_on_the_structures_mesh": -0.34, "parting_Si10–H12_Å": 2.84, "bonded": "Si to 1 Si; H to 1 Si"}}, "at_the_top": {"bonds_to_the_slab_Å": {"Si10–Si(s)": [2.81], "H12–Si(s)": [1.74]}, "own_bonds_Å": {"C1–N5": 1.45, "N5–C6": 1.45, "N5–Si10": 1.77, "Si10–H11": 1.49, "Si10–H12": 1.83, "Si10–H13": 1.5}, "bader_charge_e": -0.3, "bader_charges_e": {"C1": 0.36, "N5": -1.39, "C6": 0.36, "Si10": 2.24}, "work_function_eV": {"the_layer_alone": 3.35, "with_it": 3.41}, "wavenumbers_cm-1": "318i 87 91 122 136 145 165 229 267 279 323 410 519 621 751 798 846 888 985 1057 1082 1122 1138 1195 1247 1393 1420 1428 1435 1451 1471 2109 2203 2861 2881 2904 2916 3028 3039", "to_the_nearest_spectators_Å": ["H13–H(l) 2.04", "Si10–H(l) 2.77", "Si10–H(l) 2.96"], "structure_Å": "C1 0.00 0.00 4.94; H2 -1.08 -0.07 4.76; H3 0.16 -0.12 6.03; H4 0.33 1.02 4.67; N5 0.70 -1.05 4.23; C6 2.00 -1.35 4.79; H7 2.78 -0.60 4.54; H8 1.94 -1.40 5.89; H9 2.34 -2.33 4.43; Si10 0.03 -1.91 2.84; H11 -1.42 -1.88 3.13; H12 0.02 -0.56 1.61; H13 0.66 -3.22 3.21; Si(s) -0.02 -2.90 0.20; Si(s) -0.42 -0.47 -0.07; H(l) 1.49 -4.82 2.27; H(l) -0.95 -4.43 2.27; H(l) -1.93 0.30 2.67"}}, "notes": ["SiH3N(CH3)2* is bound differently on the clean face (N to 1 Si), so the two faces' values are of unlike states.", "Some of the clean face's values are from a cell of another width.", "The two faces' tops are bound in unlike ways, so their difference includes a change of path.", "In RPBE the reactant lies above the free molecule at this structure, so barriers and rates from that state mean little there."], "run_times": ["a search for a fragment's layers with the learned potential PET-MAD (224 atoms): 6,146 s on 16 vCPUs (AMD EPYC).", "anneals by molecular dynamics, and relaxations with a learned potential, and not DFT (168 atoms): 145 s on one shared H100.", "relaxations with a learned potential, and not DFT (168 atoms): 2 s on one shared H100.", "rev-vdW-DF2 relaxation of a slab in our DFT code, 2 runs (168 atoms): 158 to 233 s each on 16 vCPUs (AMD EPYC).", "rev-vdW-DF2 single point on a slab in our DFT code, with a search for lower electronic states, 4 runs (168 to 181 atoms): 95 to 275 s each on 16 vCPUs (AMD EPYC, Intel Xeon).", "a search for a fragment's poses with the learned potential PET-MAD (125 atoms): 929 s on 16 vCPUs (AMD EPYC).", "a search for a step's saddles with the learned potential PET-MAD, 2 runs (125 to 181 atoms): 2,833 to 3,219 s each on 16 vCPUs (AMD EPYC).", "a search for a fragment's poses among spectators with the learned potential PET-MAD (181 atoms): 1,525 s on 16 vCPUs (Intel Xeon).", "rev-vdW-DF2 search for a saddle and its ends in our DFT code, with the learned potential PET-MAD choosing the steps (181 atoms): 2,021 s on 16 vCPUs (AMD EPYC).", "r²SCAN+rVV10 single point on a slab in our DFT code, with a search for lower electronic states, 2 runs (168 to 181 atoms): 139 to 254 s each on 16 vCPUs (AMD EPYC).", "optB88-vdW single point on a slab in our DFT code, with a search for lower electronic states, 2 runs (168 to 181 atoms): 49 to 55 s each on 16 vCPUs (AMD EPYC).", "RPBE single point on a slab in our DFT code, with a search for lower electronic states, 2 runs (168 to 181 atoms): 39 to 81 s each on 16 vCPUs (AMD EPYC, Intel Xeon).", "rev-vdW-DF2 force constants of an adsorbate by finite differences in our DFT code, 3 runs (181 atoms): 566 to 1,455 s each on 16 vCPUs (AMD EPYC, Intel Xeon)."]}